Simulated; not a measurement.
{"formula": "Pd2GeO6", "space_group": "Pnnm", "property": "Bader charges", "method": {"name": "r²SCAN, with Bader's analysis of the density", "program": "our DFT code", "known_error": "In our tests on over 100 crystals, our DFT code's and VASP's mean charges of an element differed by 0.01 e in the median, and by about 0.3 e at most, in perchlorates, where our DFT code's match a calculation with all the electrons."}, "notes": ["Sites are numbered by element in the order of the structure's list, and are given only where an element's atoms differ by 0.05 e or more.", "A Bader charge is not an oxidation state: in a salt it's usually smaller, and in an alloy it also counts how the atoms share the space.", "Our own script averages the atoms' charges, and gives any maximum of the density on a bond between two like atoms of a non-metal or metalloid to those atoms."], "caution": "The crystal's structure or ground state is in some doubt; see the notes after the results.", "values": {"mean_charges_e": {"Pd": 1.55, "Ge": 2.51, "O": -0.93}, "charges_of_unlike_sites_e": {"O1": -0.88, "O2": -0.96}, "mean_basin_volumes_Å3": {"Pd": 11.0, "Ge": 6.2, "O": 10.9}}, "structure": {"cell": {"a": 4.321, "b": 5.057, "c": 8.546}, "sites": [["Pd", "4e", 0, 0, 0.1779], ["Ge", "2c", 0, 0.5, 0], ["O", "4g", 0.2214, 0.1767, 0], ["O", "8h", 0.2482, 0.6688, 0.1539]], "relaxed_in": "r²SCAN", "starting_structure": "a calculated one from the Open Quantum Materials Database"}, "ground_state": {"method": "r²SCAN", "program": "our DFT code", "energy_above_hull_meV_per_atom": 47, "magnetic_order": "none"}, "notes_on_the_results": {"notes": ["The remaining notes are on the crystal's structure and ground state.", "In our tests on compounds of Rh, Ir, Pd, Pt or Au with oxygen or a halogen, so narrow a gap in r²SCAN was typically 45 to 65% narrower than HSE06's, which may itself be too wide."]}, "run_times": {"this_property": ["Our DFT code, r²SCAN single point with Bader charges (18 atoms, 180 k-points): 28 s on 4 vCPUs (AMD EPYC)."]}}